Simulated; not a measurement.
{"formula": "V6C5", "space_group": "P3_112", "property": "Bader charges", "method": {"name": "r²SCAN, with Bader's analysis of the density", "program": "our DFT code", "known_error": "In our tests on over 100 crystals, our DFT code's and VASP's mean charges of an element differed by 0.01 e in the median, and by about 0.3 e at most, in perchlorates, where our DFT code's match a calculation with all the electrons."}, "notes": ["Sites are numbered by element in the order of the structure's list, and are given only where an element's atoms differ by 0.05 e or more.", "A Bader charge is not an oxidation state: in a salt it's usually smaller, and in an alloy it also counts how the atoms share the space.", "Our own script averages the atoms' charges, and gives any maximum of the density on a bond between two like atoms of a non-metal or metalloid to those atoms.", "Electrons between the atoms, as in an electride, count as an atom's unless the density has a maximum there."], "caution": "The crystal's structure or ground state is in some doubt; see the notes after the results.", "structure": {"cell": {"a": 5.083, "c": 14.3}, "sites": [["V", "6c", 0.1357, 0.2475, 0.4094], ["V", "6c", 0.1108, 0.5843, 0.251], ["V", "6c", 0.4718, 0.2223, 0.2518], ["C", "3a", 0.1078, 0.8922, "1/3"], ["C", "3a", 0.4439, 0.5561, "1/3"], ["C", "3a", 0.7798, 0.2202, "1/3"], ["C", "3b", 0.446, 0.554, "5/6"], ["C", "3b", 0.7797, 0.2203, "5/6"]], "relaxed_in": "r²SCAN", "starting_structure": "a measured one from the Crystallography Open Database"}, "values": {"mean_charges_e": {"V": 1.43, "C": -1.72}, "charges_of_unlike_sites_e": {"V1": 1.46, "V2": 1.41, "V3": 1.42, "C1": -1.7, "C2": -1.68, "C3": -1.7, "C4": -1.76, "C5": -1.76}, "mean_basin_volumes_Å3": {"V": 8.7, "C": 10.9}}, "ground_state": {"method": "r²SCAN", "program": "our DFT code", "energy_above_hull_meV_per_atom": 0, "magnetic_order": "none"}, "notes_on_the_results": {"notes": ["The remaining notes are on the crystal's structure and ground state.", "Learned potentials relaxed some other structures of this formula and put them higher, and DFT didn't calculate them, so one may still be lower."]}, "run_times": {"this_property": ["Our DFT code, r²SCAN single point with Bader charges (33 atoms, 324 k-points): 33 s on 16 vCPUs (AMD EPYC)."]}}